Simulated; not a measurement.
{"formula": "Mg4MnN4", "space_group": "P-1", "property": "band gap", "method": {"name": "HSE06, without phonons or spin–orbit coupling", "program": "dft", "known_error": "In our tests on 44 magnetic insulators of 3d metals, HSE06 missed the measured gap, mostly an edge of absorption, by 0.7 eV on average, and was usually too wide."}, "notes": ["HSE06 can hold up moments and open a false gap in a compound that is really a metal, as many with one d electron or a mixed valence are.", "Coordinates of k are in the reciprocal axes of the conventional cell.", "The remaining notes are on the crystal's structure and ground state.", "r²SCAN can choose the wrong magnetic order, or give one to a crystal that really has none."], "values": {"band_gap_eV": 1.49, "gap_type": "indirect", "valence_top_at": "Γ", "conduction_bottom_at": "zone-boundary point k = (0.5, 0, 0)", "least_direct_gap_eV": 1.52, "least_direct_gap_at": "Γ"}, "structure": {"cell": {"a": 5.278, "b": 5.355, "c": 8.112, "alpha": 73.09, "beta": 83.66, "gamma": 69.48}, "sites": [["Mg", "2i", 0.2159, 0.3405, 0.294], ["Mg", "2i", 0.2424, 0.5558, 0.9199], ["Mg", "2i", 0.2402, 0.9784, 0.0847], ["Mg", "2i", 0.2529, 0.752, 0.4947], ["Mn", "2i", 0.233, 0.1047, 0.7287], ["N", "2i", 0.0149, 0.2997, 0.879], ["N", "2i", 0.016, 0.9106, 0.6983], ["N", "2i", 0.3243, 0.327, 0.5333], ["N", "2i", 0.4906, 0.8051, 0.8892]], "relaxed_in": "r²SCAN", "starting_structure": "a calculated one from the Materials Project"}, "ground_state": {"method": "r²SCAN", "program": "dft", "energy_above_hull_meV_per_atom": 126, "band_gap_eV": 0.4, "magnetic_order": "antiferromagnetic"}, "run_times": {"this_property": ["HSE06 single point with band energies (18 atoms, 32 k-points, bands at 3 k-points, spin-polarised): 63 s on 16 vCPUs (AMD EPYC)."]}}